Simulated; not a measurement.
{"formula": "RaPdF4", "space_group": "Cmc2_1", "property": "band gap", "method": {"name": "HSE06, without phonons or spin–orbit coupling", "program": "dft", "known_error": "In our one test on a magnet of a 4d or 5d metal HSE06's gap was about 2 eV wider than the measured one, and in 44 magnetic insulators of 3d metals it missed by 0.7 eV on average."}, "notes": ["Whether the gap is direct is judged in the zone of the magnetic cell, which is twice as large as the crystal's primitive cell and folds its bands.", "Excitations within a partly filled d shell can absorb light far below this gap.", "Spin–orbit coupling, which is left out, may change this gap.", "The remaining notes are on the crystal's structure and ground state.", "Nearly all the compounds of Ra from which the hull is built are copies of like elements' compounds, so a missing competing phase is likelier than usual.", "r²SCAN can choose the wrong magnetic order, or give one to a crystal that really has none."], "caution": "The crystal's structure or ground state is in some doubt; see the notes after the results.", "values": {"band_gap_eV": 3.73, "gap_type": "direct", "least_direct_gap_eV": 3.73, "band_gap_with_spin_orbit_eV": null}, "structure": {"cell": {"a": 4.396, "b": 15.137, "c": 6.11}, "sites": [["Ra", "4a", 0, 0.1488, 0], ["Pd", "4a", 0, 0.4088, 0.0435], ["F", "4a", 0, 0.0862, 0.5461], ["F", "4a", 0, 0.2953, 0.2546], ["F", "4a", 0, 0.3282, 0.7562], ["F", "4a", 0, 0.4705, 0.3626]], "relaxed_in": "r²SCAN", "starting_structure": "a guess, made by putting other elements into another crystal's structure, with its cell estimated from like compounds, by learned potentials and a fit to DFT's volumes"}, "ground_state": {"method": "r²SCAN", "program": "dft", "energy_above_hull_meV_per_atom": 0, "band_gap_eV": 1.94, "band_gap_with_spin_orbit_eV": 1.83, "magnetic_order": "antiferromagnetic"}, "notes_on_the_results": {"notes": ["HSE06 with spin–orbit coupling isn't set up here for magnets. The change that the coupling makes in r²SCAN would leave a gap of 3.62 eV, but what it does to this partly filled shell there needn't hold in HSE06.", "The remaining notes are on the crystal's structure and ground state.", "The crystal's relaxation moved far from the starting structure.", "The ground state's band edges weren't searched for again with spin–orbit coupling, so its gap with that may be too wide."]}, "run_times": {"this_property": ["HSE06 single point with band energies (24 atoms, 12 k-points, bands at 1 k-point, spin-polarised): 33 s on 32 vCPUs (Intel Xeon)."]}}